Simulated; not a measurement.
{"formula": "AlSiSe3", "space_group": "P-31m", "property": "point defect", "of": {"defect": "N on Se's site"}, "method": {"name": "HSE06 supercell at one k-point, with the atoms held where r²SCAN+rVV10 left them after a search in PBEsol, and corrected for its size", "program": "VASP 6.6.1, with our DFT code for the band gap and the permittivities, and pydefect 0.10.1 for the correction"}, "notes": ["Charges from +1 to −1 were calculated, in a supercell of 60 atoms whose images lie 10.9 Å apart. There, at one mean-value k-point, away from Γ, VASP relaxed eleven defect structures with PBEsol, and then, with r²SCAN+rVV10, the best at each charge that the defect held. A relaxation stops, often at its first step in the second functional, once it is predicted to gain under 4 meV more in the first or 8 meV in the second, and that gain is counted. One that runs out of steps may have up to 50 meV left. The size correction (after Kumagai and Oba) uses a static permittivity of 5.2 to 13.8 by axis.", "Only the nearest neighbours are listed, so longer bonds may be left out.", "The remaining notes are on the crystal's structure and ground state.", "The gap in r²SCAN+rVV10 is typically 20 to 30% too narrow, by our tests."], "caution": "Some of these results are doubtful; see the notes after them.", "values": {"host_band_gap_eV": 2.51, "stable_charges": [1, -1], "further_charges_may_be_stable": true, "transition_levels": [{"charges": "+1/-1", "above_valence_band_eV": 0.78, "below_conduction_band_eV": 1.73}]}, "structure": {"cell": {"a": 6.278, "c": 6.681}, "sites": [["Al", "2c", "1/3", "2/3", 0], ["Si", "2e", 0, 0, 0.1672], ["Se", "6k", 0.3541, 0, 0.2447]], "relaxed_in": "r²SCAN+rVV10", "starting_structure": "a calculated one, made by putting other elements into a structure from the Materials Project or the Crystallography Open Database and relaxing it with the learned potential PET-OMat"}, "ground_state": {"method": "r²SCAN+rVV10", "program": "our DFT code", "energy_above_hull_meV_per_atom": 1, "magnetic_order": "none"}, "notes_on_the_results": {"notes": ["VASP then ran HSE06 on three of the defect's structures and on the perfect cell, with the atoms held. Those are the states that were stable in r²SCAN or might become so, and the hybrid hasn't tested any other charge. The valence-band top is the perfect cell's highest level, moved by r²SCAN's step from its k-point to the true top, and the gap of 2.5 eV is HSE06's by our DFT code.", "As the Fermi level rises through the gap, the defect's charge goes from +1 to −1. (+1/−1) lies 0.78 eV above the valence-band top and 1.73 eV below the conduction-band bottom. It takes more than one electron at once, but there the charge 0 lies 0.09 eV higher, so near that a negative U isn't shown.", "Counting from the valence-band top, the study from r²SCAN+rVV10's energies, in the same gap, has (+1/0) at 0.57 eV; (0/−1) at 0.78 eV.", "At a charge of −1, it has 1 Si at 1.72 Å and 2 Al at 1.92 Å, where Se had 1 Si at 2.28 Å and 2 Al at 2.61 Å, and lies 0.7 Å off the site. At a charge of +1, it has 2 Si at 1.74 Å and 1 Al at 2.06 Å, where Se had 1 Si at 2.28 Å and 2 Al at 2.61 Å (of which 1 Al is now 3.21 Å away), and lies 1.5 Å off the site, and one Se atom has moved 0.8 Å towards the defect's site.", "HSE06 often makes so wide a gap too narrow, by a few tenths of an eV or, in the widest, by over 2 eV, so levels may lie further from one edge or both than is given, and one just inside the true gap may be missed."], "on_the_method": {"known_error": "Only two deep acceptors' levels were checked, which were 0.06 and 0.13 eV deeper than measured."}}, "run_times": {"this_property": ["Our DFT code, r²SCAN single point, 2 runs (10 atoms): 6 s (4×4×4 k-mesh) and 8 s (192 k-points) on 4 vCPUs.", "Our DFT code, r²SCAN single point with band energies, 3 runs (10 atoms, 4×4×4 k-mesh): from 7 s (bands at 36 k-points) to 23 s (bands at 54 k-points) on 4 vCPUs, summing to 46 s.", "Our DFT code, HSE06 single point with band energies (10 atoms, 4×4×4 k-mesh, bands at 3 k-points): 48 s on 16 vCPUs (AMD EPYC).", "Our DFT code, r²SCAN single point with band energies (10 atoms, 96 k-points, bands at 4 k-points): 12 s on 4 vCPUs (Intel Xeon).", "Our DFT code, r²SCAN DFPT Γ-point phonons, permittivity and Born charges with their ground state (10 atoms, 81 k-points, 375-point k-mesh for the density and further k-points of its own for the field's response): 44 s on 16 vCPUs (AMD EPYC).", "pydefect, finite-size charge corrections, 12 runs: 2 to 3 s each on 4 vCPUs, summing to 25 s.", "Its runs, timed or not, include those on the perfect crystal, and the semilocal search for the defect's structures."]}}